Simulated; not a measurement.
{"formula": "Ni2CuBi4", "space_group": "Cmcm", "property": "one free layer's structure and bands, and the energy to peel it off the crystal", "method": {"name": "r²SCAN+rVV10", "program": "dft", "known_error": "In our tests its exfoliation energies lay within the wide scatter of measurements for three crystals and 35% under the one measurement for a fourth, and of gapless layers only graphene has been compared, whose work function it put 0.3 eV too low."}, "notes": ["The layer's values leave out spin–orbit coupling.", "The layer was relaxed with about 14 Å of vacuum between its images, keeping its symmetry, and wasn't tested for distortions or unstable vibrations. Its cell is converged to about 0.3% by its stress, with any steps made between relaxations in fixed cells.", "The space group and the ground state are the bulk crystal's, as are the sizes of the errors in the later notes, though their warnings about the method hold for the layer too."], "caution": "Some of these results are doubtful; see the notes after them.", "structure": {"free_layer": {"layer_group_in_its_standard_setting": "cmmm", "cell": {"a": 3.872, "b": 6.602, "gamma": 107.05}, "columns": ["element", "x", "y", "height_Å"], "atoms": [["Ni", 0.3097, 0.6195, 0.0], ["Ni", 0.6903, 0.3805, 0.0], ["Cu", 0.5, 0.0, 0.0], ["Bi", 0.1331, 0.2663, -1.647], ["Bi", 0.8669, 0.7337, -1.647], ["Bi", 0.1331, 0.2663, 1.647], ["Bi", 0.8669, 0.7337, 1.647]], "relaxed_in": "r²SCAN+rVV10"}, "bulk_crystal": {"cell": {"a": 3.92, "b": 12.746, "c": 12.728}, "sites": [["Ni", "4c", 0, 0.0129, 0.25], ["Ni", "4c", 0, 0.3931, 0.25], ["Cu", "4c", 0, 0.2035, 0.25], ["Bi", "8f", 0, 0.1639, 0.6224], ["Bi", "8f", 0, 0.4293, 0.622]], "relaxed_in": "r²SCAN+rVV10", "starting_structure": "a guess, made by putting other elements into another crystal's structure, and relaxing or resizing it with learned potentials"}}, "values": {"exfoliation_energy_meV_per_Å2": 36.7, "exfoliation_energy_meV_per_atom": 131, "layer_band_gap_eV": 0.0, "layer_states_at_fermi_level_per_eV_per_atom": 0.31, "layer_work_function_eV": 4.06, "layer_magnetic_order": "none", "layer_thickness_between_outermost_nuclei_Å": 3.29, "layer_strain_when_freed_percent": {"least": -1.2, "greatest": -1.0}, "layer_spacing_in_the_crystal_Å": 6.36, "shortest_contact_between_layers_Å": 3.59}, "ground_state": {"method": "r²SCAN+rVV10", "program": "dft", "energy_above_hull_meV_per_atom": 3, "magnetic_order": "none"}, "notes_on_the_results": {"notes": ["The shortest contact between the crystal's layers is Bi–Bi, which may be partly a chemical bond, unlike those in the van der Waals crystals of our tests.", "The remaining notes are on the crystal's structure and ground state.", "Spin–orbit coupling takes the ground state's density of states at the Fermi level from 0.36 to 0.28 per eV per atom."]}, "run_times": {"this_property": ["r²SCAN+rVV10 single point, 5 runs: from 19 s (7 atoms, 196 k-points, spin-polarised, cell with vacuum) to 84 s (14 atoms, 1,176 k-points) on 16 vCPUs (AMD EPYC), summing to 4.3 min.", "r²SCAN+rVV10 single point, 2 runs (7 atoms, 196 k-points, cell with vacuum): 36 s each on 4 vCPUs (AMD EPYC).", "r²SCAN+rVV10 relaxation in a fixed cell, 4 runs (7 atoms, 196 k-points, cell with vacuum, 4 steps): 14 to 23 s each on 16 vCPUs, summing to 68 s.", "r²SCAN+rVV10 single point with band energies (7 atoms, 196 k-points, bands at 130 k-points, cell with vacuum): 49 s on 16 vCPUs (Intel Xeon).", "Together these used 1.7 vCPU-hours."]}}